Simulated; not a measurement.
{"material": "amorphous Si₀.₈Mg₀.₂O₁.₈ on GaN", "family": "amorphous insulators on GaN and silicon carbide", "design": {"channel": "GaN", "host": "Si", "guest": "Mg", "share": 0.2, "nitrogen": 0}, "what": "one periodic stack of amorphous Si₀.₈Mg₀.₂O₁.₈ and GaN(0001), with two interfaces", "formula": "Ga120Mg9H18N120O90Si36", "method": "Quenched from the melt with the learned potential PET-MAD, and partly relaxed in r²SCAN with the channel's inner planes held. The barriers use this stack's line-up, HSE06 edges for the channel, and dielectric-dependent PBE0 edges for the vibrating glass. The channel is two mirrored halves, whose backs are capped with hydrogen and face each other across a gap.", "check_against_measurements": {"summary": "Barriers for holes were compared with 18 photoemission values from three groups, mostly of simple oxides on GaN. A change of insulator within one group's values was 0.63 eV off, against 1.03 eV for predicting no change, but among the metal oxides alone it was hardly better than predicting no change. Barriers for electrons failed the same check (1.6 eV off, no better than no change), and oxynitrides, the interface's own dipole and the other properties are unchecked.", "properties": {"barrier for holes": {"bar": "missed, with an error in a change of 0.63 eV, where 0.5 was allowed and predicting no change gives 1.03", "least_change_taken_as_resolved": "0.65 eV"}}, "failed": {"barrier for electrons": "an error in a change of 1.63 eV, against a bar of 0.50 and 1.60 for predicting no change"}}, "known_limit": "Against 12 measured cases on GaN and SiC, ten of this method's conduction edges were within about 0.8 eV, as often high as low. MgO's was about 3 eV too low, and that of an oxide of Al and Ti 1.5 eV too high. So a change in the barrier for electrons between insulators was no better than predicting none.", "caveats": ["By our own rule, a cell is partly crystallised if its cations' strongest Bragg peak is over half a perfect crystal's. Glassy ones have 0.15 to 0.4 of it, and some lie between.", "The hybrid's gaps of these glasses can miss those of real films by about 2 eV either way. Silica's is 9.9 eV against a measured 8.9 (Afanas'ev and Stesmans, 2000), and MgO's barriers on GaN are 2.3 eV for holes and 0.1 for electrons, against a measured 1.2 and 2.8 (Supardan and colleagues, 2019)."], "against_photoemission": "This very pair wasn't compared. In the check's SiO₂ on GaN, the barrier for holes is within 0.1 eV of the median of 2 series of measurements (whose values span 1.2 eV). This design may miss by another amount.", "quench_ps": 13.8, "partly_crystallised": false, "strongest_bragg_peak_of_the_cations": 0.204, "barriers_ev": {"electrons": 3.856, "holes": 1.697}, "r2scan_gap_at_one_k_point_ev": 1.247, "largest_force_left_ev_angstrom": 0.055, "structure_from_learned_potential": {"lattice_angstrom": [[9.567, 5.524, 0.0], [-9.567, 5.524, 0.0], [0.0, 0.0, 47.872]], "sites_fractional": [["Ga", 0.9971, 0.4988, 0.5793], ["Ga", 0.164, 0.8334, 0.5866], ["Ga", 0.0014, 0.0037, 0.5847], ["Ga", 0.1686, 0.3321, 0.5847], ["Ga", 0.3271, 0.6595, 0.5874], ["Ga", 0.3336, 0.1631, 0.5868], ["Ga", 0.5049, 0.5013, 0.5855], ["Ga", 0.6672, 0.8318, 0.5841], ["Ga", 0.4954, 0.9937, 0.5865], ["Ga", 0.6646, 0.326, 0.5888], ["Ga", 0.8348, 0.6659, 0.5894], ["Ga", 0.8318, 0.162, 0.5843], ["N", 0.1644, 0.6671, 0.5726], ["N", 0.3311, 0.9957, 0.572], ["N", 0.172, 0.1697, 0.5718], ["N", 0.3347, 0.4982, 0.5729], ["N", 0.4924, 0.8257, 0.5732], ["N", 0.5012, 0.331, 0.5738], ["N", 0.6721, 0.6665, 0.5725], ["N", 0.8342, 0.9996, 0.5708], ["N", 0.6638, 0.1602, 0.5731], ["N", 0.8287, 0.496, 0.5729], ["N", 0.9985, 0.8334, 0.5737], ["N", 0.0012, 0.3329, 0.5721], ["Ga", 0.1684, 0.6688, 0.5313], ["Ga", 0.3332, 0.9997, 0.5319], ["Ga", 0.1681, 0.1669, 0.5315], ["Ga", 0.3341, 0.5002, 0.5319], ["Ga", 0.4987, 0.8327, 0.5322], ["Ga", 0.5, 0.3325, 0.5327], ["Ga", 0.6681, 0.6668, 0.532], ["Ga", 0.8336, 0.9997, 0.531], ["Ga", 0.6656, 0.166, 0.5323], ["Ga", 0.8303, 0.4996, 0.5317], ["Ga", 0.9993, 0.8328, 0.5325], ["Ga", 0.0002, 0.332, 0.5308], ["N", 0.0, 0.5, 0.5185], ["N", 0.1667, 0.8333, 0.5185], ["N", 0.0, 0.0, 0.5185], ["N", 0.1667, 0.3333, 0.5185], ["N", 0.3333, 0.6667, 0.5185], ["N", 0.3333, 0.1667, 0.5185], ["N", 0.5, 0.5, 0.5185], ["N", 0.6667, 0.8333, 0.5185], ["N", 0.5, 0.0, 0.5185], ["N", 0.6667, 0.3333, 0.5185], ["N", 0.8333, 0.6667, 0.5185], ["N", 0.8333, 0.1667, 0.5185], ["Ga", 0.0, 0.5, 0.4776], ["Ga", 0.1667, 0.8333, 0.4776], ["Ga", 0.0, 0.0, 0.4776], ["Ga", 0.1667, 0.3333, 0.4776], ["Ga", 0.3333, 0.6667, 0.4776], ["Ga", 0.3333, 0.1667, 0.4776], ["Ga", 0.5, 0.5, 0.4776], ["Ga", 0.6667, 0.8333, 0.4776], ["Ga", 0.5, 0.0, 0.4776], ["Ga", 0.6667, 0.3333, 0.4776], ["Ga", 0.8333, 0.6667, 0.4776], ["Ga", 0.8333, 0.1667, 0.4776], ["N", 0.1667, 0.6667, 0.4642], ["N", 0.3333, 1.0, 0.4642], ["N", 0.1667, 0.1667, 0.4642], ["N", 0.3333, 0.5, 0.4642], ["N", 0.5, 0.8333, 0.4642], ["N", 0.5, 0.3333, 0.4642], ["N", 0.6667, 0.6667, 0.4642], ["N", 0.8333, 1.0, 0.4642], ["N", 0.6667, 0.1667, 0.4642], ["N", 0.8333, 0.5, 0.4642], ["N", 0.0, 0.8333, 0.4642], ["N", 1.0, 0.3333, 0.4642], ["Ga", 0.1667, 0.6667, 0.4233], ["Ga", 0.3333, 1.0, 0.4233], ["Ga", 0.1667, 0.1667, 0.4233], ["Ga", 0.3333, 0.5, 0.4233], ["Ga", 0.5, 0.8333, 0.4233], ["Ga", 0.5, 0.3333, 0.4233], ["Ga", 0.6667, 0.6667, 0.4233], ["Ga", 0.8333, 1.0, 0.4233], ["Ga", 0.6667, 0.1667, 0.4233], ["Ga", 0.8333, 0.5, 0.4233], ["Ga", 0.0, 0.8333, 0.4233], ["Ga", 1.0, 0.3333, 0.4233], ["N", 0.0, 0.5, 0.41], ["N", 0.1667, 0.8333, 0.41], ["N", 0.0, 0.0, 0.41], ["N", 0.1667, 0.3333, 0.41], ["N", 0.3333, 0.6667, 0.41], ["N", 0.3333, 0.1667, 0.41], ["N", 0.5, 0.5, 0.41], ["N", 0.6667, 0.8333, 0.41], ["N", 0.5, 0.0, 0.41], ["N", 0.6667, 0.3333, 0.41], ["N", 0.8333, 0.6667, 0.41], ["N", 0.8333, 0.1667, 0.41], ["Ga", 0.0, 0.5, 0.3691], ["Ga", 0.1667, 0.8333, 0.3691], ["Ga", 0.0, 0.0, 0.3691], ["Ga", 0.1667, 0.3333, 0.3691], ["Ga", 0.3333, 0.6667, 0.3691], ["Ga", 0.3333, 0.1667, 0.3691], ["Ga", 0.5, 0.5, 0.3691], ["Ga", 0.6667, 0.8333, 0.3691], ["Ga", 0.5, 0.0, 0.3691], ["Ga", 0.6667, 0.3333, 0.3691], ["Ga", 0.8333, 0.6667, 0.3691], ["Ga", 0.8333, 0.1667, 0.3691], ["N", 0.1667, 0.6667, 0.3557], ["N", 0.3333, 1.0, 0.3557], ["N", 0.1667, 0.1667, 0.3557], ["N", 0.3333, 0.5, 0.3557], ["N", 0.5, 0.8333, 0.3557], ["N", 0.5, 0.3333, 0.3557], ["N", 0.6667, 0.6667, 0.3557], ["N", 0.8333, 1.0, 0.3557], ["N", 0.6667, 0.1667, 0.3557], ["N", 0.8333, 0.5, 0.3557], ["N", 0.0, 0.8333, 0.3557], ["N", 1.0, 0.3333, 0.3557], ["H", 0.3333, 1.0, 0.3344], ["H", 0.1667, 0.1667, 0.3344], ["H", 0.3333, 0.5, 0.3344], ["H", 0.5, 0.8333, 0.3344], ["H", 0.6667, 0.6667, 0.3344], ["H", 0.6667, 0.1667, 0.3344], ["H", 0.8333, 0.5, 0.3344], ["H", 0.0, 0.8333, 0.3344], ["H", 1.0, 0.3333, 0.3344], ["Ga", 0.0072, 0.4985, 0.0035], ["Ga", 0.1832, 0.8388, 0.998], ["Ga", 0.0076, 0.9956, 0.0011], ["Ga", 0.1713, 0.333, 0.003], ["Ga", 0.3437, 0.6681, 0.9999], ["Ga", 0.3495, 0.1871, 0.0032], ["Ga", 0.503, 0.4948, 0.0009], ["Ga", 0.6653, 0.8514, 0.9996], ["Ga", 0.5034, 0.9925, 0.9971], ["Ga", 0.6788, 0.3366, 0.9997], ["Ga", 0.8329, 0.6654, 0.9999], ["Ga", 0.8239, 0.1544, 0.9963], ["N", 0.1748, 0.6686, 0.0125], ["N", 0.3406, 0.0135, 0.0127], ["N", 0.1728, 0.1681, 0.0136], ["N", 0.3375, 0.4998, 0.0136], ["N", 0.4968, 0.8316, 0.0157], ["N", 0.5198, 0.3422, 0.0161], ["N", 0.6646, 0.6743, 0.0114], ["N", 0.8441, 0.0023, 0.0129], ["N", 0.6683, 0.1677, 0.0127], ["N", 0.8428, 0.5033, 0.0138], ["N", 0.006, 0.8281, 0.0133], ["N", 1.0, 0.3274, 0.013], ["Ga", 0.1686, 0.6683, 0.054], ["Ga", 0.3349, 0.0013, 0.0537], ["Ga", 0.167, 0.166, 0.0549], ["Ga", 0.3346, 0.5013, 0.0546], ["Ga", 0.4999, 0.8338, 0.055], ["Ga", 0.5032, 0.3346, 0.0557], ["Ga", 0.6664, 0.6686, 0.0534], ["Ga", 0.8345, 0.0008, 0.0538], ["Ga", 0.6665, 0.1663, 0.0533], ["Ga", 0.8335, 0.5001, 0.0545], ["Ga", 0.001, 0.832, 0.0539], ["Ga", 0.9985, 0.331, 0.0543], ["N", 0.0, 0.5, 0.0676], ["N", 0.1667, 0.8333, 0.0676], ["N", 0.0, 0.0, 0.0676], ["N", 0.1667, 0.3333, 0.0676], ["N", 0.3333, 0.6667, 0.0676], ["N", 0.3333, 0.1667, 0.0676], ["N", 0.5, 0.5, 0.0676], ["N", 0.6667, 0.8333, 0.0676], ["N", 0.5, 0.0, 0.0676], ["N", 0.6667, 0.3333, 0.0676], ["N", 0.8333, 0.6667, 0.0676], ["N", 0.8333, 0.1667, 0.0676], ["Ga", 0.0, 0.5, 0.1085], ["Ga", 0.1667, 0.8333, 0.1085], ["Ga", 0.0, 0.0, 0.1085], ["Ga", 0.1667, 0.3333, 0.1085], ["Ga", 0.3333, 0.6667, 0.1085], ["Ga", 0.3333, 0.1667, 0.1085], ["Ga", 0.5, 0.5, 0.1085], ["Ga", 0.6667, 0.8333, 0.1085], ["Ga", 0.5, 0.0, 0.1085], ["Ga", 0.6667, 0.3333, 0.1085], ["Ga", 0.8333, 0.6667, 0.1085], ["Ga", 0.8333, 0.1667, 0.1085], ["N", 0.1667, 0.6667, 0.1219], ["N", 0.3333, 1.0, 0.1219], ["N", 0.1667, 0.1667, 0.1219], ["N", 0.3333, 0.5, 0.1219], ["N", 0.5, 0.8333, 0.1219], ["N", 0.5, 0.3333, 0.1219], ["N", 0.6667, 0.6667, 0.1219], ["N", 0.8333, 1.0, 0.1219], ["N", 0.6667, 0.1667, 0.1219], ["N", 0.8333, 0.5, 0.1219], ["N", 0.0, 0.8333, 0.1219], ["N", 1.0, 0.3333, 0.1219], ["Ga", 0.1667, 0.6667, 0.1628], ["Ga", 0.3333, 1.0, 0.1628], ["Ga", 0.1667, 0.1667, 0.1628], ["Ga", 0.3333, 0.5, 0.1628], ["Ga", 0.5, 0.8333, 0.1628], ["Ga", 0.5, 0.3333, 0.1628], ["Ga", 0.6667, 0.6667, 0.1628], ["Ga", 0.8333, 1.0, 0.1628], ["Ga", 0.6667, 0.1667, 0.1628], ["Ga", 0.8333, 0.5, 0.1628], ["Ga", 0.0, 0.8333, 0.1628], ["Ga", 1.0, 0.3333, 0.1628], ["N", 0.0, 0.5, 0.1761], ["N", 0.1667, 0.8333, 0.1761], ["N", 0.0, 0.0, 0.1761], ["N", 0.1667, 0.3333, 0.1761], ["N", 0.3333, 0.6667, 0.1761], ["N", 0.3333, 0.1667, 0.1761], ["N", 0.5, 0.5, 0.1761], ["N", 0.6667, 0.8333, 0.1761], ["N", 0.5, 0.0, 0.1761], ["N", 0.6667, 0.3333, 0.1761], ["N", 0.8333, 0.6667, 0.1761], ["N", 0.8333, 0.1667, 0.1761], ["Ga", 0.0, 0.5, 0.217], ["Ga", 0.1667, 0.8333, 0.217], ["Ga", 0.0, 0.0, 0.217], ["Ga", 0.1667, 0.3333, 0.217], ["Ga", 0.3333, 0.6667, 0.217], ["Ga", 0.3333, 0.1667, 0.217], ["Ga", 0.5, 0.5, 0.217], ["Ga", 0.6667, 0.8333, 0.217], ["Ga", 0.5, 0.0, 0.217], ["Ga", 0.6667, 0.3333, 0.217], ["Ga", 0.8333, 0.6667, 0.217], ["Ga", 0.8333, 0.1667, 0.217], ["N", 0.1667, 0.6667, 0.2304], ["N", 0.3333, 1.0, 0.2304], ["N", 0.1667, 0.1667, 0.2304], ["N", 0.3333, 0.5, 0.2304], ["N", 0.5, 0.8333, 0.2304], ["N", 0.5, 0.3333, 0.2304], ["N", 0.6667, 0.6667, 0.2304], ["N", 0.8333, 1.0, 0.2304], ["N", 0.6667, 0.1667, 0.2304], ["N", 0.8333, 0.5, 0.2304], ["N", 0.0, 0.8333, 0.2304], ["N", 1.0, 0.3333, 0.2304], ["H", 0.3333, 1.0, 0.2517], ["H", 0.1667, 0.1667, 0.2517], ["H", 0.3333, 0.5, 0.2517], ["H", 0.5, 0.8333, 0.2517], ["H", 0.6667, 0.6667, 0.2517], ["H", 0.6667, 0.1667, 0.2517], ["H", 0.8333, 0.5, 0.2517], ["H", 0.0, 0.8333, 0.2517], ["H", 1.0, 0.3333, 0.2517], ["Si", 0.2702, 0.0786, 0.908], ["Si", 0.5123, 0.3802, 0.6999], ["O", 0.9097, 0.7975, 0.9211], ["O", 0.0245, 0.5187, 0.8282], ["O", 0.8974, 0.9747, 0.7098], ["Si", 0.3608, 0.7925, 0.9446], ["Si", 0.4366, 0.7972, 0.8442], ["Si", 0.042, 0.3433, 0.9475], ["O", 0.6594, 0.5494, 0.768], ["Mg", 0.6823, 0.5064, 0.8492], ["Si", 0.9865, 0.9992, 0.6796], ["O", 0.7009, 0.3543, 0.8625], ["Si", 0.1086, 0.8445, 0.7621], ["Mg", 0.6829, 0.1492, 0.645], ["O", 0.9714, 0.4026, 0.7157], ["O", 0.9952, 0.84, 0.6905], ["O", 0.642, 0.6973, 0.9111], ["O", 0.0228, 0.0614, 0.6207], ["O", 0.9238, 0.2133, 0.7571], ["O", 0.4817, 0.9014, 0.9227], ["O", 0.3881, 0.4483, 0.7705], ["Si", 0.7319, 0.5455, 0.7397], ["Si", 0.1761, 0.5438, 0.835], ["Si", 0.9925, 0.172, 0.6357], ["Si", 0.9401, 0.4181, 0.6829], ["O", 0.8556, 0.8908, 0.6584], ["O", 0.1603, 0.0874, 0.6826], ["O", 0.678, 0.9883, 0.6668], ["Si", 0.5532, 0.5314, 0.9057], ["O", 0.5534, 0.9067, 0.8167], ["Si", 0.4986, 0.0033, 0.8957], ["O", 0.082, 0.2183, 0.869], ["Si", 0.7508, 0.4865, 0.9435], ["O", 0.484, 0.1106, 0.8228], ["O", 0.7065, 0.3451, 0.9615], ["O", 0.7349, 0.95, 0.7746], ["O", 0.2099, 0.6975, 0.9275], ["O", 0.2838, 0.2383, 0.8355], ["Si", 0.3259, 0.9901, 0.6361], ["O", 0.4076, 0.3489, 0.9717], ["Si", 0.0571, 0.62, 0.9417], ["O", 0.2711, 0.7243, 0.8353], ["O", 0.4576, 0.9129, 0.8678], ["O", 0.6875, 0.0765, 0.7317], ["O", 0.5293, 0.5265, 0.6228], ["Si", 0.5332, 0.5362, 0.787], ["Mg", 0.7861, 0.1007, 0.6982], ["O", 0.1745, 0.4919, 0.8686], ["O", 0.7239, 0.141, 0.842], ["Si", 0.2959, 0.0763, 0.6919], ["O", 0.2291, 0.1952, 0.7477], ["Mg", 0.0289, 0.6888, 0.8275], ["O", 0.5841, 0.7139, 0.665], ["O", 0.1321, 0.736, 0.7424], ["O", 0.6696, 0.8661, 0.6202], ["Si", 0.755, 0.0974, 0.7614], ["O", 0.6551, 0.9879, 0.9741], ["O", 0.0338, 0.99, 0.8379], ["Si", 0.3219, 0.3445, 0.9439], ["O", 0.0545, 0.4835, 0.7675], ["O", 0.867, 0.5371, 0.7483], ["O", 0.6911, 0.1467, 0.787], ["O", 0.3042, 0.0366, 0.7242], ["O", 0.2786, 0.2033, 0.9274], ["Si", 0.7465, 0.2433, 0.8683], ["O", 0.4854, 0.69, 0.8503], ["O", 0.2559, 0.4813, 0.8188], ["O", 0.3393, 0.4829, 0.6615], ["O", 0.8714, 0.7034, 0.8414], ["Si", 0.2093, 0.4783, 0.6452], ["O", 0.905, 0.3096, 0.8786], ["O", 0.1806, 0.846, 0.6258], ["O", 0.4726, 0.999, 0.6253], ["Mg", 0.723, 0.0629, 0.9357], ["Si", 0.9083, 0.8355, 0.7189], ["O", 0.5275, 0.4864, 0.8738], ["O", 0.2605, 0.6032, 0.6232], ["O", 0.4078, 0.4147, 0.7167], ["Si", 0.7945, 0.8368, 0.908], ["O", 0.6367, 0.4591, 0.92], ["Si", 0.0618, 0.3428, 0.8812], ["O", 0.9056, 0.5373, 0.9274], ["Mg", 0.4279, 0.2391, 0.8108], ["Mg", 0.0003, 0.7335, 0.6559], ["O", 0.6434, 0.4136, 0.7194], ["Si", 0.8791, 0.8549, 0.8445], ["Si", 0.0192, 0.6025, 0.7614], ["O", 0.1347, 0.3279, 0.6258], ["O", 0.6803, 0.3124, 0.626], ["Si", 0.5047, 0.5558, 0.6542], ["O", 0.3898, 0.6839, 0.962], ["O", 0.8586, 0.1777, 0.6229], ["O", 0.9831, 0.1478, 0.6691], ["O", 0.034, 0.9798, 0.964], ["O", 0.4051, 0.475, 0.9236], ["O", 0.232, 0.9823, 0.7753], ["O", 0.1797, 0.3386, 0.961], ["Si", 0.1517, 0.1347, 0.8536], ["O", 0.1804, 0.9378, 0.9258], ["O", 0.8083, 0.2679, 0.6756], ["Si", 0.3205, 0.1185, 0.7544], ["O", 0.5782, 0.4798, 0.672], ["O", 0.0825, 0.3582, 0.9156], ["O", 0.1784, 0.3902, 0.7357], ["O", 0.8072, 0.9666, 0.9234], ["O", 0.0865, 0.4576, 0.6657], ["O", 0.7654, 0.6079, 0.9645], ["Si", 0.3024, 0.3622, 0.7436], ["Si", 0.0273, 0.3647, 0.744], ["O", 0.9091, 0.5416, 0.6737], ["O", 0.1959, 0.0682, 0.8793], ["Si", 0.6587, 0.8498, 0.8008], ["O", 0.8575, 0.6475, 0.6262], ["O", 0.7742, 0.8633, 0.8223], ["O", 0.4171, 0.0864, 0.9023], ["O", 0.8315, 0.8689, 0.8753], ["O", 0.5375, 0.4628, 0.8163], ["O", 0.7685, 0.6865, 0.7221], ["O", 0.3131, 0.9736, 0.6699], ["O", 0.8953, 0.2177, 0.9581], ["O", 0.456, 0.2259, 0.7701], ["O", 0.5572, 0.6923, 0.7912], ["O", 0.6637, 0.1264, 0.8961], ["Mg", 0.7407, 0.4777, 0.6485], ["O", 0.3452, 0.8899, 0.9688], ["Si", 0.0356, 0.871, 0.9426], ["O", 0.4372, 0.2258, 0.6874], ["Si", 0.6979, 0.8678, 0.6529], ["Si", 0.6116, 0.0913, 0.8166], ["O", 0.0537, 0.7448, 0.961], ["O", 0.0555, 0.4926, 0.9616], ["Mg", 0.3948, 0.4787, 0.8435], ["O", 0.3238, 0.1263, 0.6242], ["O", 0.9934, 0.8728, 0.7479], ["O", 0.033, 0.7172, 0.7866]]}, "structure_after_r2scan": {"lattice_angstrom": [[9.567, 5.524, 0.0], [-9.567, 5.524, 0.0], [0.0, 0.0, 47.872]], "sites_fractional": [["Ga", 0.9969, 0.4994, 0.58], ["Ga", 0.1627, 0.8339, 0.5868], ["Ga", 0.9995, 0.0036, 0.5848], ["Ga", 0.1667, 0.332, 0.5849], ["Ga", 0.3243, 0.6591, 0.5873], ["Ga", 0.3324, 0.1637, 0.5869], ["Ga", 0.5024, 0.5016, 0.5856], ["Ga", 0.6654, 0.8321, 0.5845], ["Ga", 0.4934, 0.9937, 0.5867], ["Ga", 0.6636, 0.3269, 0.5887], ["Ga", 0.833, 0.6659, 0.5893], ["Ga", 0.8301, 0.1619, 0.5845], ["N", 0.1632, 0.6681, 0.5725], ["N", 0.3299, 0.9964, 0.572], ["N", 0.1704, 0.1698, 0.572], ["N", 0.3321, 0.4981, 0.5729], ["N", 0.4907, 0.8257, 0.5734], ["N", 0.4999, 0.332, 0.5738], ["N", 0.6699, 0.6669, 0.5726], ["N", 0.8325, 0.9995, 0.5709], ["N", 0.6623, 0.1603, 0.5732], ["N", 0.8285, 0.4966, 0.573], ["N", 0.9973, 0.8338, 0.5737], ["N", 0.9999, 0.3329, 0.5721], ["Ga", 0.168, 0.6689, 0.5314], ["Ga", 0.3331, 0.9998, 0.532], ["Ga", 0.168, 0.1671, 0.5317], ["Ga", 0.3337, 0.5001, 0.532], ["Ga", 0.4984, 0.8327, 0.5324], ["Ga", 0.4998, 0.3327, 0.5328], ["Ga", 0.668, 0.667, 0.5322], ["Ga", 0.8334, 0.9997, 0.5311], ["Ga", 0.6653, 0.1658, 0.5324], ["Ga", 0.8305, 0.4997, 0.5319], ["Ga", 0.9993, 0.8329, 0.5326], ["Ga", 0.0001, 0.3322, 0.531], ["N", 0.0, 0.5, 0.5185], ["N", 0.1667, 0.8333, 0.5185], ["N", 0.0, 0.0, 0.5185], ["N", 0.1667, 0.3333, 0.5185], ["N", 0.3333, 0.6667, 0.5185], ["N", 0.3333, 0.1667, 0.5185], ["N", 0.5, 0.5, 0.5185], ["N", 0.6667, 0.8333, 0.5185], ["N", 0.5, 0.0, 0.5185], ["N", 0.6667, 0.3333, 0.5185], ["N", 0.8333, 0.6667, 0.5185], ["N", 0.8333, 0.1667, 0.5185], ["Ga", 0.0, 0.5, 0.4776], ["Ga", 0.1667, 0.8333, 0.4776], ["Ga", 0.0, 0.0, 0.4776], ["Ga", 0.1667, 0.3333, 0.4776], ["Ga", 0.3333, 0.6667, 0.4776], ["Ga", 0.3333, 0.1667, 0.4776], ["Ga", 0.5, 0.5, 0.4776], ["Ga", 0.6667, 0.8333, 0.4776], ["Ga", 0.5, 0.0, 0.4776], ["Ga", 0.6667, 0.3333, 0.4776], ["Ga", 0.8333, 0.6667, 0.4776], ["Ga", 0.8333, 0.1667, 0.4776], ["N", 0.1667, 0.6667, 0.4642], ["N", 0.3333, 1.0, 0.4642], ["N", 0.1667, 0.1667, 0.4642], ["N", 0.3333, 0.5, 0.4642], ["N", 0.5, 0.8333, 0.4642], ["N", 0.5, 0.3333, 0.4642], ["N", 0.6667, 0.6667, 0.4642], ["N", 0.8333, 1.0, 0.4642], ["N", 0.6667, 0.1667, 0.4642], ["N", 0.8333, 0.5, 0.4642], ["N", 0.0, 0.8333, 0.4642], ["N", 1.0, 0.3333, 0.4642], ["Ga", 0.1667, 0.6667, 0.4233], ["Ga", 0.3333, 1.0, 0.4233], ["Ga", 0.1667, 0.1667, 0.4233], ["Ga", 0.3333, 0.5, 0.4233], ["Ga", 0.5, 0.8333, 0.4233], ["Ga", 0.5, 0.3333, 0.4233], ["Ga", 0.6667, 0.6667, 0.4233], ["Ga", 0.8333, 1.0, 0.4233], ["Ga", 0.6667, 0.1667, 0.4233], ["Ga", 0.8333, 0.5, 0.4233], ["Ga", 0.0, 0.8333, 0.4233], ["Ga", 1.0, 0.3333, 0.4233], ["N", 0.0, 0.5, 0.41], ["N", 0.1667, 0.8333, 0.41], ["N", 0.0, 0.0, 0.41], ["N", 0.1667, 0.3333, 0.41], ["N", 0.3333, 0.6667, 0.41], ["N", 0.3333, 0.1667, 0.41], ["N", 0.5, 0.5, 0.41], ["N", 0.6667, 0.8333, 0.41], ["N", 0.5, 0.0, 0.41], ["N", 0.6667, 0.3333, 0.41], ["N", 0.8333, 0.6667, 0.41], ["N", 0.8333, 0.1667, 0.41], ["Ga", 0.0, 0.5, 0.3691], ["Ga", 0.1667, 0.8333, 0.3691], ["Ga", 0.0, 0.0, 0.3691], ["Ga", 0.1667, 0.3333, 0.3691], ["Ga", 0.3333, 0.6667, 0.3691], ["Ga", 0.3333, 0.1667, 0.3691], ["Ga", 0.5, 0.5, 0.3691], ["Ga", 0.6667, 0.8333, 0.3691], ["Ga", 0.5, 0.0, 0.3691], ["Ga", 0.6667, 0.3333, 0.3691], ["Ga", 0.8333, 0.6667, 0.3691], ["Ga", 0.8333, 0.1667, 0.3691], ["N", 0.1667, 0.6667, 0.3557], ["N", 0.3333, 1.0, 0.3557], ["N", 0.1667, 0.1667, 0.3557], ["N", 0.3333, 0.5, 0.3557], ["N", 0.5, 0.8333, 0.3557], ["N", 0.5, 0.3333, 0.3557], ["N", 0.6667, 0.6667, 0.3557], ["N", 0.8333, 1.0, 0.3557], ["N", 0.6667, 0.1667, 0.3557], ["N", 0.8333, 0.5, 0.3557], ["N", 0.0, 0.8333, 0.3557], ["N", 1.0, 0.3333, 0.3557], ["H", 0.3333, 1.0, 0.3344], ["H", 0.1667, 0.1667, 0.3344], ["H", 0.3333, 0.5, 0.3344], ["H", 0.5, 0.8333, 0.3344], ["H", 0.6667, 0.6667, 0.3344], ["H", 0.6667, 0.1667, 0.3344], ["H", 0.8333, 0.5, 0.3344], ["H", 0.0, 0.8333, 0.3344], ["H", 1.0, 0.3333, 0.3344], ["Ga", 0.0054, 0.4984, 0.0034], ["Ga", 0.182, 0.8385, 0.9981], ["Ga", 0.0045, 0.9945, 0.0011], ["Ga", 0.1688, 0.3318, 0.0028], ["Ga", 0.3405, 0.6668, 0.9996], ["Ga", 0.347, 0.1867, 0.0024], ["Ga", 0.5023, 0.4943, 0.0005], ["Ga", 0.6628, 0.851, 0.9993], ["Ga", 0.5011, 0.9917, 0.9973], ["Ga", 0.6756, 0.3349, 0.9995], ["Ga", 0.8305, 0.6637, 0.9995], ["Ga", 0.8207, 0.1536, 0.9961], ["N", 0.1727, 0.6677, 0.0127], ["N", 0.3401, 0.0139, 0.0128], ["N", 0.1701, 0.1667, 0.0136], ["N", 0.3363, 0.4988, 0.0132], ["N", 0.494, 0.8302, 0.0156], ["N", 0.5174, 0.3418, 0.0158], ["N", 0.6636, 0.6748, 0.0114], ["N", 0.8412, 0.0021, 0.0128], ["N", 0.667, 0.1675, 0.0129], ["N", 0.8404, 0.5018, 0.0136], ["N", 0.0045, 0.8271, 0.0131], ["N", 0.9988, 0.3278, 0.013], ["Ga", 0.1684, 0.6682, 0.054], ["Ga", 0.335, 0.0019, 0.0536], ["Ga", 0.1668, 0.1659, 0.0547], ["Ga", 0.3345, 0.5012, 0.0543], ["Ga", 0.4995, 0.8335, 0.0549], ["Ga", 0.5029, 0.3345, 0.0555], ["Ga", 0.666, 0.6688, 0.0532], ["Ga", 0.8341, 0.0009, 0.0537], ["Ga", 0.6664, 0.1664, 0.0533], ["Ga", 0.8332, 0.4999, 0.0543], ["Ga", 0.0007, 0.8317, 0.0537], ["Ga", 0.9983, 0.3311, 0.0541], ["N", 0.0, 0.5, 0.0676], ["N", 0.1667, 0.8333, 0.0676], ["N", 0.0, 0.0, 0.0676], ["N", 0.1667, 0.3333, 0.0676], ["N", 0.3333, 0.6667, 0.0676], ["N", 0.3333, 0.1667, 0.0676], ["N", 0.5, 0.5, 0.0676], ["N", 0.6667, 0.8333, 0.0676], ["N", 0.5, 0.0, 0.0676], ["N", 0.6667, 0.3333, 0.0676], ["N", 0.8333, 0.6667, 0.0676], ["N", 0.8333, 0.1667, 0.0676], ["Ga", 0.0, 0.5, 0.1085], ["Ga", 0.1667, 0.8333, 0.1085], ["Ga", 0.0, 0.0, 0.1085], ["Ga", 0.1667, 0.3333, 0.1085], ["Ga", 0.3333, 0.6667, 0.1085], ["Ga", 0.3333, 0.1667, 0.1085], ["Ga", 0.5, 0.5, 0.1085], ["Ga", 0.6667, 0.8333, 0.1085], ["Ga", 0.5, 0.0, 0.1085], ["Ga", 0.6667, 0.3333, 0.1085], ["Ga", 0.8333, 0.6667, 0.1085], ["Ga", 0.8333, 0.1667, 0.1085], ["N", 0.1667, 0.6667, 0.1219], ["N", 0.3333, 1.0, 0.1219], ["N", 0.1667, 0.1667, 0.1219], ["N", 0.3333, 0.5, 0.1219], ["N", 0.5, 0.8333, 0.1219], ["N", 0.5, 0.3333, 0.1219], ["N", 0.6667, 0.6667, 0.1219], ["N", 0.8333, 1.0, 0.1219], ["N", 0.6667, 0.1667, 0.1219], ["N", 0.8333, 0.5, 0.1219], ["N", 0.0, 0.8333, 0.1219], ["N", 1.0, 0.3333, 0.1219], ["Ga", 0.1667, 0.6667, 0.1628], ["Ga", 0.3333, 1.0, 0.1628], ["Ga", 0.1667, 0.1667, 0.1628], ["Ga", 0.3333, 0.5, 0.1628], ["Ga", 0.5, 0.8333, 0.1628], ["Ga", 0.5, 0.3333, 0.1628], ["Ga", 0.6667, 0.6667, 0.1628], ["Ga", 0.8333, 1.0, 0.1628], ["Ga", 0.6667, 0.1667, 0.1628], ["Ga", 0.8333, 0.5, 0.1628], ["Ga", 0.0, 0.8333, 0.1628], ["Ga", 1.0, 0.3333, 0.1628], ["N", 0.0, 0.5, 0.1761], ["N", 0.1667, 0.8333, 0.1761], ["N", 0.0, 0.0, 0.1761], ["N", 0.1667, 0.3333, 0.1761], ["N", 0.3333, 0.6667, 0.1761], ["N", 0.3333, 0.1667, 0.1761], ["N", 0.5, 0.5, 0.1761], ["N", 0.6667, 0.8333, 0.1761], ["N", 0.5, 0.0, 0.1761], ["N", 0.6667, 0.3333, 0.1761], ["N", 0.8333, 0.6667, 0.1761], ["N", 0.8333, 0.1667, 0.1761], ["Ga", 0.0, 0.5, 0.217], ["Ga", 0.1667, 0.8333, 0.217], ["Ga", 0.0, 0.0, 0.217], ["Ga", 0.1667, 0.3333, 0.217], ["Ga", 0.3333, 0.6667, 0.217], ["Ga", 0.3333, 0.1667, 0.217], ["Ga", 0.5, 0.5, 0.217], ["Ga", 0.6667, 0.8333, 0.217], ["Ga", 0.5, 0.0, 0.217], ["Ga", 0.6667, 0.3333, 0.217], ["Ga", 0.8333, 0.6667, 0.217], ["Ga", 0.8333, 0.1667, 0.217], ["N", 0.1667, 0.6667, 0.2304], ["N", 0.3333, 1.0, 0.2304], ["N", 0.1667, 0.1667, 0.2304], ["N", 0.3333, 0.5, 0.2304], ["N", 0.5, 0.8333, 0.2304], ["N", 0.5, 0.3333, 0.2304], ["N", 0.6667, 0.6667, 0.2304], ["N", 0.8333, 1.0, 0.2304], ["N", 0.6667, 0.1667, 0.2304], ["N", 0.8333, 0.5, 0.2304], ["N", 0.0, 0.8333, 0.2304], ["N", 1.0, 0.3333, 0.2304], ["H", 0.3333, 1.0, 0.2517], ["H", 0.1667, 0.1667, 0.2517], ["H", 0.3333, 0.5, 0.2517], ["H", 0.5, 0.8333, 0.2517], ["H", 0.6667, 0.6667, 0.2517], ["H", 0.6667, 0.1667, 0.2517], ["H", 0.8333, 0.5, 0.2517], ["H", 0.0, 0.8333, 0.2517], ["H", 1.0, 0.3333, 0.2517], ["Si", 0.253, 0.0728, 0.9073], ["Si", 0.5031, 0.3842, 0.7002], ["O", 0.8933, 0.79, 0.9217], ["O", 0.0055, 0.5137, 0.8284], ["O", 0.8899, 0.9795, 0.7105], ["Si", 0.3463, 0.7881, 0.9442], ["Si", 0.4185, 0.7941, 0.8441], ["Si", 0.0341, 0.3417, 0.9473], ["O", 0.647, 0.5519, 0.7686], ["Mg", 0.6654, 0.5032, 0.8487], ["Si", 0.9801, 0.0022, 0.6804], ["O", 0.686, 0.3524, 0.8628], ["Si", 0.099, 0.8488, 0.7628], ["Mg", 0.6797, 0.1517, 0.645], ["O", 0.9623, 0.4085, 0.7161], ["O", 0.9865, 0.8424, 0.6919], ["O", 0.628, 0.6923, 0.9119], ["O", 0.0172, 0.0609, 0.6207], ["O", 0.9091, 0.2197, 0.7582], ["O", 0.4665, 0.8992, 0.9227], ["O", 0.3742, 0.4505, 0.7701], ["Si", 0.7213, 0.5493, 0.7404], ["Si", 0.1578, 0.5398, 0.8349], ["Si", 0.9889, 0.1726, 0.6358], ["Si", 0.9314, 0.4203, 0.6831], ["O", 0.8501, 0.8923, 0.659], ["O", 0.1539, 0.0874, 0.6826], ["O", 0.6738, 0.9914, 0.6671], ["Si", 0.5401, 0.5269, 0.9058], ["O", 0.5354, 0.905, 0.817], ["Si", 0.4829, 0.0002, 0.8956], ["O", 0.0647, 0.2141, 0.8691], ["Si", 0.7371, 0.4779, 0.9433], ["O", 0.466, 0.1082, 0.8233], ["O", 0.6934, 0.3359, 0.9611], ["O", 0.7233, 0.9544, 0.7758], ["O", 0.1961, 0.6931, 0.927], ["O", 0.267, 0.2357, 0.8355], ["Si", 0.3221, 0.9918, 0.6363], ["O", 0.3961, 0.3386, 0.9716], ["Si", 0.0437, 0.615, 0.9413], ["O", 0.2529, 0.7209, 0.8353], ["O", 0.4401, 0.9097, 0.8678], ["O", 0.6732, 0.0773, 0.7326], ["O", 0.5188, 0.5288, 0.6229], ["Si", 0.5184, 0.5375, 0.7869], ["Mg", 0.7722, 0.1021, 0.6992], ["O", 0.1563, 0.4893, 0.8686], ["O", 0.7065, 0.1375, 0.8424], ["Si", 0.2914, 0.0798, 0.692], ["O", 0.2194, 0.1959, 0.7473], ["Mg", 0.012, 0.685, 0.8276], ["O", 0.5769, 0.7176, 0.6646], ["O", 0.1211, 0.7418, 0.7423], ["O", 0.6686, 0.8723, 0.6203], ["Si", 0.7411, 0.1006, 0.7622], ["O", 0.648, 0.9864, 0.9738], ["O", 0.0153, 0.9871, 0.8375], ["Si", 0.3104, 0.3372, 0.9439], ["O", 0.0493, 0.4906, 0.7673], ["O", 0.8563, 0.5405, 0.7492], ["O", 0.6744, 0.1475, 0.7877], ["O", 0.3001, 0.041, 0.7243], ["O", 0.2608, 0.1963, 0.927], ["Si", 0.7306, 0.2406, 0.8686], ["O", 0.4676, 0.6877, 0.8506], ["O", 0.238, 0.4781, 0.8188], ["O", 0.3317, 0.4878, 0.662], ["O", 0.8535, 0.7003, 0.841], ["Si", 0.2004, 0.4784, 0.6454], ["O", 0.8877, 0.3037, 0.8797], ["O", 0.177, 0.8485, 0.6259], ["O", 0.4684, 0.9996, 0.6254], ["Mg", 0.7128, 0.0633, 0.9351], ["Si", 0.8994, 0.8399, 0.7199], ["O", 0.5122, 0.484, 0.8739], ["O", 0.2488, 0.6003, 0.6226], ["O", 0.3958, 0.4166, 0.7164], ["Si", 0.7803, 0.8318, 0.9083], ["O", 0.6231, 0.4534, 0.92], ["Si", 0.0457, 0.3395, 0.8811], ["O", 0.8919, 0.5294, 0.9273], ["Mg", 0.4121, 0.2384, 0.8109], ["Mg", 0.9885, 0.7364, 0.6568], ["O", 0.6338, 0.4182, 0.7198], ["Si", 0.8616, 0.8515, 0.8445], ["Si", 0.0106, 0.6073, 0.7613], ["O", 0.1317, 0.328, 0.626], ["O", 0.6769, 0.3144, 0.6259], ["Si", 0.4966, 0.5589, 0.6544], ["O", 0.3781, 0.6814, 0.9616], ["O", 0.856, 0.1802, 0.6229], ["O", 0.9788, 0.1498, 0.6692], ["O", 0.0227, 0.9744, 0.9639], ["O", 0.3936, 0.4696, 0.9242], ["O", 0.2241, 0.9867, 0.7755], ["O", 0.1709, 0.3355, 0.9609], ["Si", 0.1341, 0.1311, 0.8532], ["O", 0.1652, 0.9313, 0.925], ["O", 0.7997, 0.2696, 0.6761], ["Si", 0.3127, 0.1219, 0.7544], ["O", 0.5698, 0.4832, 0.6722], ["O", 0.072, 0.3566, 0.9154], ["O", 0.1633, 0.3866, 0.7354], ["O", 0.7939, 0.9619, 0.9239], ["O", 0.0751, 0.455, 0.6653], ["O", 0.7496, 0.5952, 0.9653], ["Si", 0.2897, 0.3626, 0.7432], ["Si", 0.016, 0.3681, 0.7444], ["O", 0.9009, 0.5438, 0.6739], ["O", 0.1767, 0.0623, 0.8789], ["Si", 0.6424, 0.8504, 0.8011], ["O", 0.8501, 0.6481, 0.6263], ["O", 0.7536, 0.8606, 0.8234], ["O", 0.4014, 0.0836, 0.902], ["O", 0.8177, 0.8634, 0.8757], ["O", 0.5204, 0.4631, 0.8162], ["O", 0.7588, 0.6915, 0.7231], ["O", 0.3107, 0.9779, 0.6701], ["O", 0.8883, 0.216, 0.9582], ["O", 0.4468, 0.2303, 0.7703], ["O", 0.5418, 0.6936, 0.791], ["O", 0.6476, 0.1236, 0.8963], ["Mg", 0.7326, 0.4779, 0.6488], ["O", 0.3308, 0.8843, 0.9688], ["Si", 0.0223, 0.8651, 0.9425], ["O", 0.4306, 0.2306, 0.6873], ["Si", 0.6934, 0.8711, 0.6531], ["Si", 0.5937, 0.0896, 0.817], ["O", 0.039, 0.7383, 0.9606], ["O", 0.0464, 0.4903, 0.9616], ["Mg", 0.3785, 0.4777, 0.8434], ["O", 0.3215, 0.1285, 0.6243], ["O", 0.983, 0.8777, 0.7492], ["O", 0.0257, 0.7207, 0.787]]}, "definitions": "The barrier for holes is the channel's valence edge less the insulator's, and that for electrons is the insulator's conduction edge less the channel's. By our own rule, the glass's valence edge passes over one filled level for every 20 anions, which in oxides usually puts it 0.2 to 0.7 eV under the highest, and with nitrogen can put it further. Its conduction edge passes over up to as many empty levels that are spread over fewer than ten atoms.", "run_times": ["r²SCAN and HSE06 on the channel's crystal (4 atoms): 11 s on 16 vCPUs (Intel Xeon).", "melt, quench and vibrations of the glass with PET-MAD, 6 runs (112 atoms): 4,597 to 8,632 s each on 4 vCPUs (AMD EPYC).", "r²SCAN relaxation of the glass in the DFT code, 6 runs (112 atoms): 106 to 1,488 s each on 16 vCPUs (AMD EPYC, Intel Xeon).", "levels of the glass in the DFT code, once with HSE06 and twice with dielectric-dependent PBE0, 6 runs (112 atoms): 199 to 477 s each on 16 vCPUs (AMD EPYC, Intel Xeon).", "melt and quench of the insulator on the channel with PET-MAD, 10 runs (303 atoms): 813 to 2,478 s each on 16 vCPUs (AMD EPYC, Intel Xeon).", "r²SCAN relaxation of the stack in the DFT code, 10 runs (393 atoms): 374 to 812 s each on 16 vCPUs (AMD EPYC, Intel Xeon)."]}